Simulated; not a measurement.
{"formula": "V2(SO4)3", "space_group": "C2/c", "property": "effective masses", "method": {"name": "r²SCAN+U without spin–orbit coupling or phonons, as the bare bands' conductivity masses, averaged over each edge's carriers at 300 K", "program": "The DFT code and BoltzTraP2 26.3.1"}, "notes": ["A carrier's mass is the harmonic mean over directions.", "The distance to the next band is the least at one k-point, among the states within 0.1 eV of the edge.", "A density-of-states mass is that of one band with both spins which would hold as many carriers.", "The moments are held in their order, which a real crystal may have lost at 300 K. Another order, even of nearly the same energy, can halve or double a heavy mass.", "These masses can depend strongly on the U, and with the same U two codes differed by a quarter in one of our tests. Real carriers in such a crystal may hop as small polarons, which are left out.", "Coordinates of k are in the reciprocal axes of the conventional cell.", "The remaining notes are on the crystal's structure and ground state.", "In our tests on oxides, the gap in r²SCAN with a U missed measured ones by 0.5 eV on average, and was about as often too wide as too narrow.", "r²SCAN+U can choose the wrong magnetic order, or give one to a crystal that really has none."], "caution": "Some of these results are doubtful; see the notes after them.", "structure": {"cell": {"a": 12.728, "b": 7.934, "c": 8.643, "beta": 113.5}, "sites": [["V", "8f", 0.127, 0.2421, 0.0194], ["S", "4e", 0, 0.4408, 0.25], ["S", "8f", 0.1438, 0.135, 0.6644], ["O", "8f", 0.0198, 0.125, 0.6181], ["O", "8f", 0.0681, 0.3335, 0.1861], ["O", "8f", 0.0789, 0.4527, 0.8866], ["O", "8f", 0.1858, 0.0367, 0.1485], ["O", "8f", 0.1787, 0.2616, 0.5795], ["O", "8f", 0.2, 0.1682, 0.8584]], "relaxed_in": "r²SCAN+U (U = 1 eV on V)", "starting_structure": "a calculated one from the Alexandria database"}, "values": {"electron_mass_mₑ": 5.2, "electron_masses_by_direction_mₑ": {"along b": 3.7, "at 6° from c": 3.8, "at 6° from the normal to the bc plane": 23}, "electron_density_of_states_mass_mₑ": 3.4, "effective_density_of_conduction_states_at_300_K_per_cm3": 1.6e+20, "conduction_bottom_at": "zone-boundary point k = (1, 0, 0)", "distance_to_the_next_conduction_band_of_its_spin_eV": 0.01, "distance_to_the_conduction_bottom_of_the_other_spin_eV": 1.31, "hole_mass_mₑ": 10, "hole_masses_by_direction_mₑ": {"at 8° from the normal to the ab plane": 7.9, "along b": 9.4, "at 8° from a": 17}, "hole_density_of_states_mass_mₑ": 4.1, "effective_density_of_valence_states_at_300_K_per_cm3": 2.1e+20, "valence_top_at": "zone-boundary point k = (1, 0, 0)", "distance_to_the_next_valence_band_of_its_spin_eV": 0.0, "distance_to_the_valence_top_of_the_other_spin_eV": 1.18}, "ground_state": {"method": "r²SCAN+U", "program": "dft", "energy_above_hull_meV_per_atom": 59, "magnetic_order": "ferromagnetic"}, "notes_on_the_results": {"notes": ["The gap of these bands, 1.28 eV, is well under HSE06's, 2.95, but HSE06 can overstate the gaps of such compounds, so either may be the nearer.", "The remaining notes are on the crystal's structure and ground state.", "The crystal lies 59 meV per atom above another structure of this formula, one from the Materials Project in space group P2_1/c."], "on_the_method": {"known_error": "We have no test on magnets or on bands as narrow as its electrons' and holes', whose masses depend strongly on the functional and the U, and whose real carriers often hop as small polarons."}}, "run_times": {"this_property": ["r²SCAN+U single point with band energies, 5 runs (34 atoms, 128 k-points, spin-polarised): from 35 s (bands at 30 k-points) to 2.4 min (bands at 320 k-points) on 16 vCPUs (AMD EPYC), summing to 7.3 min.", "BoltzTraP2, band interpolation and Boltzmann transport (34 atoms, 11 bands, 306 irreducible k-points): 5 s on 4 vCPUs (AMD EPYC).", "Together these used 1.9 vCPU-hours."]}}